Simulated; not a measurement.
{"defect": "a vacancy of Al", "place": "3.9 Å into the Al₀.₂₅Ga₀.₇₅N from interface 2, the N face, (000-1), of Al₀.₂₅Ga₀.₇₅N under SiO₂", "stack": "SiO₂ on the polar faces of Al₀.₂₅Ga₀.₇₅N", "series": ["the Al vacancy in a stack of SiO₂ on the polar faces of Al₀.₂₅Ga₀.₇₅N, by its depth at interface 2, the N face, (000-1), of Al₀.₂₅Ga₀.₇₅N under SiO₂"], "model": "The clean cell has 266 atoms and is 11.5 × 11.5 Å in the plane. It repeats 12 Å of Al₀.₂₅Ga₀.₇₅N and 13 Å of amorphous SiO₂, with no vacuum. In the plane the Al₀.₂₅Ga₀.₇₅N has r²SCAN's lattice constant of GaN (a = 3.184 Å). About a quarter of each plane's cations are Al, at random, but its band edges are an ordered alloy's. The film is one small, fully bonded network of about 2.3 g/cm³, which stands in for the glass. Interface 1 has nine Ga–O and three Al–O bonds to the film. Interface 2 has seven N–Si and four N–Ga bonds to the film, with four Ga atoms in the film beside it. Both faces' bonding was chosen by counting electrons, to fill every bond and to offset the crystal's polarisation. The cell has one threefold Al atom and three threefold O atoms. The cell began with the bonds of a model of SiO₂ on the polar faces of GaN. That is one of 48 networks that were annealed by switching bonds under a model of springs, with six H atoms on chosen sorts of site. The learned potential PET-MAD relaxed the lowest, and r²SCAN chose among eight for a low energy, a clean gap, a small field in the channel and a usual density. The cell was aged until 47 anneals and pushes with PET-MAD proposed nothing that r²SCAN put 0.01 eV lower. r²SCAN then relaxed its atoms and its period. A real interface has many local structures, and this is only one.", "method": "Plane-wave PAW DFT in our DFT code, with waves that fade out about a cutoff of 510 eV and end at 561, the one k-point (¼, ¼, ¼) and 0.01 eV of Gaussian smearing. The meta-GGA r²SCAN and the screened hybrid HSE06 each relaxed all the atoms, at a fixed lattice. The learned potential PET-MAD, which knows no charge, relaxed 86 starts near this site and proposed 32 forms. Rough neutral single points, and then the relaxed states' orbitals, suggested which charges could be stable with the Fermi level between about -0.2 and 4.0 eV on HSE06's scale below. No charge past ±4 was tried, nor past ±2 in a cell that differs from the clean one only by an O atom or an added H. r²SCAN relaxed the likeliest forms, and some that were built by rule, with the charge +4, +3, +2, +1, 0, −1, −2 or −3. In each charge that it held, it also relaxed any new form among the lowest two that another learned potential found from those forms and 32 or more distortions. That search had two rounds, whose starts and forms are counted together, repeats included. The second had more and other distortions, and handed up to twice as many forms to r²SCAN. In the end, in the model of the images, one Gaussian and its dipole were replaced, unless that gave a lower energy, by three Gaussian charges of either sign, at the defect's centre and 4 Å above and below it, which add up to its own and are fitted to the far atoms' potential. The forms were then ranked again. HSE06 relaxed the lowest of them and further starts, with the charge +4, +3, +2, +1, 0, −1, −2 or −3. Each charge's lowest state was then solved again, in every functional, with a free spin and a search for lower electronic states. A charge counts only if it stays at the defect. Its periodic images are removed by this study's own solution of Komsa and Pasquarello's model, with a Gaussian charge and a fitted dipole between layers of calculated permittivity, lined up at the far atoms. As a check, HSE06 relaxed each state again in a cell of twice the area, without that search. A layer's band edges are calculated apart, in the same functional on a k-mesh, and lined up by the potential at its inner atoms. They are the bulk material's, and lack a thin layer's confinement, though a monolayer's are those of the lone sheet. A crystal's have r²SCAN's shift from spin–orbit coupling, which nothing else has, and a glass's lie in the tails of its bands. No energy has vibrations or temperature.", "known_errors": "Against 10 measured levels of dangling bonds at Si and SiC under SiO₂, HSE06 was 0.58 eV off on average (28% of the gap). That failed our check, as it did no better between like cases than predicting no change. On Si its +1/0 levels were on average 0.31 eV too low (28%), and its 0/−1 levels 0.13 eV too high (12%). On SiC those of a C adatom over a second-layer C, which may not be the measured centre, were 2.01 eV too high (62%). On the hollow site, which was tried afterwards, its +1/0 level was 0.43 eV too low (13%), and its 0/−1 level 0.92 eV too high (28%). Against 46 measured levels of main-group defects in bulk crystals, placed in the middle of such stacks' channels, HSE06 gave a value for 43, and was 0.13 eV off on average (7% of the gap). That missed our marks, but beat predicting no change between like cases. Against 24 measured levels of transition metals placed likewise, HSE06 was 0.18 eV off on average (13% of the gap). That passed our check. Against 9 measured levels in insulators, which are less surely assigned, HSE06 gave a value for 7, and was 0.54 eV off on average (8% of the insulator's calculated gap), mostly too low. That missed our marks, but beat predicting no change between like cases. Against 36 measured valence offsets at insulators, HSE06 was 0.73 eV off on average (36% of their size), mostly too low. That missed our marks, but beat predicting no change between like cases. HSE06's isotropic hyperfine couplings were a median of 22% from 9 measured ones. That missed our marks, but beat predicting no change between like cases. This stack's HSE06 barrier for holes from Al₀.₂₅Ga₀.₇₅N into amorphous SiO₂, at its (0001) face, is 2.27 eV (70%) under one laboratory's measurement. A 4×4 k-mesh moved r²SCAN's formation energies of seven defects by up to 0.03 eV (about 1%) in a stack on Si that is 12 Å wide, and a Si vacancy's by 0.18 eV (about 5%) in one of 11 Å. The search for forms had one round unless the method says two, and it can miss a lower one, above all in a glass. After one round, a harder search put some charge over 0.1 eV lower in r²SCAN in 18 of 70 random defects, by 0.55 eV on average (19% of those formation energies) and up to 1.3. After two, a third round did so in 8 of 50 others, by 0.47 eV on average (23% of those formation energies) and up to 1.0. A state with fewer than two unpaired electrons had our DFT code's light search for lower electronic states, and its standard one lowered none of 180 such states. In 139 defects, VASP's r²SCAN levels on the same structures differed by 0.02 eV on average (0.8% of the first layer's HSE06 gap).", "notes": ["In HSE06's charge +4, +3 and +2 a neighbouring N has moved into the vacant site and left its own, which makes another defect. So a level between such a charge and another joins two different defects.", "In charge +4 the atoms ended in different forms in HSE06 and r²SCAN, so part of their difference is one of structure.", "A cell of twice the area moves HSE06's energy of charge +4 by -0.22 eV, so the values aren't converged to better than that.", "HSE06's charge +1 has opposed spins, and is a broken-symmetry state.", "At a level outside the gap of Al₀.₂₅Ga₀.₇₅N, one of the two charges would in time give its carrier to those bands. It stays at the defect here, since this thin cell's gap is wider or its own atoms hold it."], "conventions": "Edges, levels and orbitals count from each functional's own valence edge of Al₀.₂₅Ga₀.₇₅N, where that layer comes nearest to the defect. A formation energy has the Fermi level there, and exchanges atoms with fcc Al. A solid element has its r²SCAN structure, a dense k-mesh, and no spin unless it's Cr, Mn, Fe, Co or Ni. A hybrid's energy for a metal is a doubtful zero, as the program often warned there of an unstable state, and its search lowered Co and Ni by 0.1 to 0.3 eV an atom. Atoms keep their numbers in the clean stack. The near atoms' places count from the defect's centre, with z across the layers. Each is at its periodic image nearest that, so a bond may cross the cell's edge. An IAO charge is an atom's charge in our DFT code's intrinsic atomic orbitals. A distortion includes any shift of whole layers against each other, which so small a cell can exaggerate.", "the_site_in_the_clean_stack_in_HSE06": {"atoms": [{"atom": "Al56", "bonds_angstrom": ["N 1.904", "N 1.910", "N 1.911", "N 1.918"], "bond_angles_degrees": [108.5, 108.6, 108.9, 110.0, 110.2, 110.6], "iao_charge": 1.07}], "distances_between_its_neighbours_angstrom": [3.1, 3.11, 3.11, 3.13, 3.14, 3.14]}, "band_edges_eV": {"HSE06": {"Al₀.₂₅Ga₀.₇₅N": {"valence": 0.0, "conduction": 3.72}, "amorphous SiO₂": {"valence": -0.93, "conduction": 6.54}}, "HISS": {"Al₀.₂₅Ga₀.₇₅N": {"valence": 0.0, "conduction": 4.6}, "amorphous SiO₂": {"valence": -1.14, "conduction": 7.41}}, "TASK": {"Al₀.₂₅Ga₀.₇₅N": {"valence": 0.0, "conduction": 3.68}, "amorphous SiO₂": {"valence": -0.77, "conduction": 7.73}}, "r²SCAN": {"Al₀.₂₅Ga₀.₇₅N": {"valence": 0.0, "conduction": 2.9}, "amorphous SiO₂": {"valence": -0.63, "conduction": 5.74}}, "G₀W₀ from HSE06, in the bulk crystal, on HSE06's scale, with no like correction to the defect's levels": {"known_error": "G₀W₀'s edges aren't shown to be better than the hybrids'. It has no vertex terms or vibrations, its gap of Si is 1.41 eV, or 26% over the 1.12 measured at room temperature, and a start from r²SCAN made seven crystals' gaps 6 to 15% narrower.", "Al₀.₂₅Ga₀.₇₅N": {"valence": -0.83, "conduction": 3.65}}}, "lowest held charges as the Fermi level rises through the gap of Al₀.₂₅Ga₀.₇₅N": {"HSE06": ["+3", "0", "−2", "−3"], "HISS": ["+4", "+3", "+1", "0", "−1", "−2", "−3"], "TASK": ["+3", "0", "−2", "−3"], "r²SCAN": ["+3", "0", "−2", "−3"]}, "charge_transition_levels": [{"charges": "+4/+3", "eV": {"HSE06": -0.27, "HISS": 0.17, "TASK": -0.8, "r²SCAN": -1.0}, "against Al₀.₂₅Ga₀.₇₅N": {"under the valence edge": ["HSE06", "TASK", "r²SCAN"], "in the gap": ["HISS"]}, "in_HSE06": {"both_charges_can_be_the_lowest": true, "mass_weighted_distortion_angstrom_root_u": 1.7, "from the edges of Al₀.₂₅Ga₀.₇₅N, eV": {"over_valence": -0.27, "under_conduction": 3.99}, "from the edges of amorphous SiO₂, eV": {"over_valence": 0.66, "under_conduction": 6.81}, "at the fixed atoms of charge +4": {"vertical_level_eV": 0.56, "relaxation_energy_eV": 0.83}, "eV in a cell of twice the area": -0.15}}, {"charges": "+3/+2", "eV": {"HSE06": 0.96, "HISS": 1.27, "TASK": 0.5, "r²SCAN": 0.36}, "against Al₀.₂₅Ga₀.₇₅N": {"in the gap": ["HSE06", "HISS", "TASK", "r²SCAN"]}, "in_HSE06": {"both_charges_can_be_the_lowest": false, "mass_weighted_distortion_angstrom_root_u": 4.4, "note": "The two charges differ in their bonds, so the distortion and any relaxation energy include that rebonding, which may have a barrier.", "from the edges of Al₀.₂₅Ga₀.₇₅N, eV": {"over_valence": 0.96, "under_conduction": 2.76}, "from the edges of amorphous SiO₂, eV": {"over_valence": 1.89, "under_conduction": 5.59}, "at the fixed atoms of charge +3": {"vertical_level_eV": 2.09, "relaxation_energy_eV": 1.13}, "at the fixed atoms of charge +2": {"vertical_level_eV": -0.15, "relaxation_energy_eV": 1.1}, "eV in a cell of twice the area": 1.07}}, {"charges": "+3/0", "eV": {"HSE06": 0.88, "HISS": 1.09, "TASK": 0.17, "r²SCAN": 0.14}, "against Al₀.₂₅Ga₀.₇₅N": {"in the gap": ["HSE06", "HISS", "TASK", "r²SCAN"]}, "in_HSE06": {"both_charges_can_be_the_lowest": true, "mass_weighted_distortion_angstrom_root_u": 13.2, "note": "The two charges differ in their bonds, so the distortion and any relaxation energy include that rebonding, which may have a barrier.", "from the edges of Al₀.₂₅Ga₀.₇₅N, eV": {"over_valence": 0.88, "under_conduction": 2.84}, "from the edges of amorphous SiO₂, eV": {"over_valence": 1.81, "under_conduction": 5.66}, "eV in a cell of twice the area": 0.91}}, {"charges": "+2/+1", "eV": {"HSE06": 0.97, "HISS": 0.76, "TASK": -0.09, "r²SCAN": -0.04}, "against Al₀.₂₅Ga₀.₇₅N": {"in the gap": ["HSE06", "HISS"], "under the valence edge": ["TASK", "r²SCAN"]}, "in_HSE06": {"both_charges_can_be_the_lowest": false, "mass_weighted_distortion_angstrom_root_u": 12.6, "note": "The two charges differ in their bonds, so the distortion and any relaxation energy include that rebonding, which may have a barrier.", "from the edges of Al₀.₂₅Ga₀.₇₅N, eV": {"over_valence": 0.97, "under_conduction": 2.75}, "from the edges of amorphous SiO₂, eV": {"over_valence": 1.9, "under_conduction": 5.57}, "at the fixed atoms of charge +2": {"vertical_level_eV": 2.8, "relaxation_energy_eV": 1.83}, "eV in a cell of twice the area": 0.94}}, {"charges": "+1/0", "eV": {"HSE06": 0.71, "HISS": 1.22, "TASK": 0.09, "r²SCAN": 0.1}, "against Al₀.₂₅Ga₀.₇₅N": {"in the gap": ["HSE06", "HISS", "TASK", "r²SCAN"]}, "in_HSE06": {"both_charges_can_be_the_lowest": false, "mass_weighted_distortion_angstrom_root_u": 1.7, "from the edges of Al₀.₂₅Ga₀.₇₅N, eV": {"over_valence": 0.71, "under_conduction": 3.01}, "from the edges of amorphous SiO₂, eV": {"over_valence": 1.64, "under_conduction": 5.83}, "at the fixed atoms of charge +1": {"vertical_level_eV": 1.21, "relaxation_energy_eV": 0.49}, "at the fixed atoms of charge 0": {"vertical_level_eV": 0.1, "relaxation_energy_eV": 0.62}, "eV in a cell of twice the area": 0.73}}, {"charges": "0/−1", "eV": {"HSE06": 1.82, "HISS": 2.23, "TASK": 1.3, "r²SCAN": 1.37}, "against Al₀.₂₅Ga₀.₇₅N": {"in the gap": ["HSE06", "HISS", "TASK", "r²SCAN"]}, "in_HSE06": {"both_charges_can_be_the_lowest": false, "mass_weighted_distortion_angstrom_root_u": 4.8, "note": "The two charges differ in their bonds, so the distortion and any relaxation energy include that rebonding, which may have a barrier.", "from the edges of Al₀.₂₅Ga₀.₇₅N, eV": {"over_valence": 1.82, "under_conduction": 1.9}, "from the edges of amorphous SiO₂, eV": {"over_valence": 2.75, "under_conduction": 4.72}, "at the fixed atoms of charge 0": {"vertical_level_eV": 2.11, "relaxation_energy_eV": 0.29}, "at the fixed atoms of charge −1": {"vertical_level_eV": 0.38, "relaxation_energy_eV": 1.45}, "eV in a cell of twice the area": 1.83}}, {"charges": "0/−2", "eV": {"HSE06": 1.82, "HISS": 2.25, "TASK": 1.28, "r²SCAN": 1.33}, "against Al₀.₂₅Ga₀.₇₅N": {"in the gap": ["HSE06", "HISS", "TASK", "r²SCAN"]}, "in_HSE06": {"both_charges_can_be_the_lowest": true, "mass_weighted_distortion_angstrom_root_u": 5.4, "note": "The two charges differ in their bonds, so the distortion and any relaxation energy include that rebonding, which may have a barrier.", "from the edges of Al₀.₂₅Ga₀.₇₅N, eV": {"over_valence": 1.82, "under_conduction": 1.9}, "from the edges of amorphous SiO₂, eV": {"over_valence": 2.75, "under_conduction": 4.72}, "eV in a cell of twice the area": 1.83}}, {"charges": "−1/−2", "eV": {"HSE06": 1.82, "HISS": 2.27, "TASK": 1.27, "r²SCAN": 1.28}, "against Al₀.₂₅Ga₀.₇₅N": {"in the gap": ["HSE06", "HISS", "TASK", "r²SCAN"]}, "in_HSE06": {"both_charges_can_be_the_lowest": false, "from the edges of Al₀.₂₅Ga₀.₇₅N, eV": {"over_valence": 1.82, "under_conduction": 1.9}, "from the edges of amorphous SiO₂, eV": {"over_valence": 2.75, "under_conduction": 4.72}, "at the fixed atoms of charge −1": {"vertical_level_eV": 2.51, "relaxation_energy_eV": 0.69}, "at the fixed atoms of charge −2": {"vertical_level_eV": 1.16, "relaxation_energy_eV": 0.66}, "eV in a cell of twice the area": 1.83}}, {"charges": "−2/−3", "eV": {"HSE06": 2.39, "HISS": 2.83, "TASK": 1.85, "r²SCAN": 1.94}, "against Al₀.₂₅Ga₀.₇₅N": {"in the gap": ["HSE06", "HISS", "TASK", "r²SCAN"]}, "in_HSE06": {"both_charges_can_be_the_lowest": true, "from the edges of Al₀.₂₅Ga₀.₇₅N, eV": {"over_valence": 2.39, "under_conduction": 1.33}, "from the edges of amorphous SiO₂, eV": {"over_valence": 3.32, "under_conduction": 4.15}, "at the fixed atoms of charge −2": {"vertical_level_eV": 3.13, "relaxation_energy_eV": 0.74}, "at the fixed atoms of charge −3": {"vertical_level_eV": 1.7, "relaxation_energy_eV": 0.69}, "eV in a cell of twice the area": 2.31}}], "U = E(q+1) + E(q−1) − 2E(q), in eV, by q": {"+3": {"HSE06": 1.22, "HISS": 1.1, "TASK": 1.3, "r²SCAN": 1.37}, "+2": {"HSE06": 0.01, "HISS": -0.51, "TASK": -0.59, "r²SCAN": -0.4}, "+1": {"HSE06": -0.25, "HISS": 0.46, "TASK": 0.19, "r²SCAN": 0.14}, "0": {"HSE06": 1.11, "HISS": 1.0, "TASK": 1.21, "r²SCAN": 1.27}, "−1": {"HSE06": 0.0, "HISS": 0.04, "TASK": -0.04, "r²SCAN": -0.09}, "−2": {"HSE06": 0.57, "HISS": 0.56, "TASK": 0.59, "r²SCAN": 0.66}}, "charge_states": [{"charge": "+4", "formation_energy_eV": {"HSE06": 7.18, "HISS": 6.32, "r²SCAN": 9.82}, "in_HSE06": {"net_spin_moment_mu_B": 1, "atoms": [{"atom": "N42", "bonds_angstrom": {"N39": 1.397, "Ga58": 2.065, "Ga59": 2.082, "Ga27": 2.122}, "bond_angles_degrees": [99.5, 102.7, 104.4, 105.9, 119.4, 122.6], "iao_charge": -0.52, "iao_charge_in_the_clean_stack": -0.91}, {"atom": "N38", "bonds_angstrom": {"Al50": 1.882, "Al23": 1.898, "Al53": 1.898}, "bond_angles_degrees": [114.7, 115.7, 119.1], "iao_charge": -0.73, "iao_charge_in_the_clean_stack": -1.07}, {"atom": "N71", "bonds_angstrom": {"N39": 1.262, "Ga87": 2.051, "Al84": 2.089}, "bond_angles_degrees": [106.9, 120.2, 121.1], "iao_charge": -0.38, "iao_charge_in_the_clean_stack": -0.96}, {"atom": "N39", "bonds_angstrom": {"N71": 1.262, "N42": 1.397}, "bond_angles_degrees": [120.7], "iao_charge": 0.07, "iao_charge_in_the_clean_stack": -0.95}, {"atom": "Ga24", "bonds_angstrom": {"N12": 1.88, "N6": 1.918, "N11": 1.987, "O160": 2.023}, "bond_angles_degrees": [79.1, 87.4, 111.7, 115.6, 120.7, 123.0], "iao_charge": 0.91, "iao_charge_in_the_clean_stack": 0.83}, {"atom": "Al51", "bonds_angstrom": {"N37": 1.819, "N36": 1.819, "N66": 1.833}, "bond_angles_degrees": [116.4, 118.5, 121.6], "iao_charge": 1.12, "iao_charge_in_the_clean_stack": 1.06}, {"atom": "Ga57", "bonds_angstrom": {"N34": 1.857, "N32": 1.859, "N72": 1.872}, "bond_angles_degrees": [116.3, 118.0, 119.3], "iao_charge": 0.9, "iao_charge_in_the_clean_stack": 0.84}, {"atom": "Ga83", "bonds_angstrom": {"N68": 1.88, "N98": 1.89, "N65": 1.901}, "bond_angles_degrees": [115.7, 118.1, 120.4], "iao_charge": 0.9, "iao_charge_in_the_clean_stack": 0.85}], "distances_across_the_defect_angstrom": {"N71–N39": 1.26, "N42–N39": 1.4, "N42–N71": 2.31, "N38–N39": 2.9, "N42–N38": 3.34, "N38–N71": 3.41}, "new_bonds_angstrom": {"Ga24–O160": 2.02, "N39–N42": 1.4, "N39–N71": 1.26}, "broken_bonds_angstrom": {"Ga24–N39": 4.13, "N39–Al51": 3.76, "N39–Ga57": 3.1, "N71–Ga83": 2.91}, "largest_move_of_a_host_atom_angstrom": {"within 5 Å": 2.03, "beyond": 0.47}, "hirshfeld_spins": {"N38": 0.73}, "hyperfine_couplings_MHz": [{"atom": "N38", "isotope": "N-14", "isotropic": 25.4, "principal_values": [-12.4, -12.4, 101.2]}, {"atom": "Al50", "isotope": "Al-27", "isotropic": -31.6, "principal_values": [-33.0, -32.3, -29.5]}, {"atom": "Al53", "isotope": "Al-27", "isotropic": -28.8, "principal_values": [-30.4, -29.6, -26.3]}, {"atom": "Al23", "isotope": "Al-27", "isotropic": -28.4, "principal_values": [-30.2, -29.3, -25.6]}], "localised_orbitals": [{"eV": 0.29, "spin": "down", "filling": 0.0, "share_on_the_near_atoms": 0.83, "largest_shares": {"N38": 0.65}}, {"eV": 1.37, "spin": "up", "filling": 0.0, "share_on_the_near_atoms": 0.8, "largest_shares": {"N39": 0.31, "N71": 0.22, "N42": 0.07, "Ga83": 0.06}}, {"eV": 1.42, "spin": "down", "filling": 0.0, "share_on_the_near_atoms": 0.79, "largest_shares": {"N39": 0.29, "N71": 0.2, "Ga83": 0.06, "N42": 0.06}}], "included_correction_for_periodic_images_eV": 2.08, "near_atoms_angstrom": {"N39": [0.37, 0.53, 0.24], "N71": [0.3, 0.42, 1.49], "N42": [1.61, 0.51, -0.41], "N38": [-0.49, -2.07, -0.69], "Ga27": [1.69, 0.5, -2.53], "Al84": [-1.26, 1.34, 2.54], "Al50": [-2.21, -2.25, 0.05], "N11": [-0.04, -0.12, -3.17], "Al53": [0.95, -3.05, 0.07], "Ga58": [3.11, -0.81, 0.11], "Al23": [-0.45, -1.88, -2.58], "Ga59": [2.31, 2.4, 0.12], "Ga87": [1.97, 0.57, 2.67], "Al51": [-3.39, 0.66, 0.14], "Ga83": [-0.45, -2.08, 2.79], "Ga57": [-0.73, 3.43, 0.2], "N66": [-2.96, 0.75, 1.92], "N36": [-3.45, -0.97, -0.66], "N65": [-2.14, -2.22, 1.94], "N68": [0.96, -3.01, 1.95], "N34": [0.96, 3.6, -0.56], "N72": [-0.78, 3.08, 2.04], "Ga24": [-1.34, 1.36, -3.43], "N12": [-0.79, 3.15, -3.28], "N37": [-4.29, 2.0, -0.69], "N6": [-3.18, 0.84, -3.55], "N32": [-2.13, 4.35, -0.59], "N98": [-0.33, -1.76, 4.64], "O160": [-0.43, 1.33, -5.24]}}, "change of HSE06's formation energy in a cell of twice the area, eV": -0.22, "higher_forms_without_the_electronic_search": {"HSE06": [{"eV_higher": 0.13, "net_spin_moment_mu_B": 1, "new_bonds_angstrom": {"Ga24–O160": 2.03, "N38–N39": 1.43, "N39–N71": 1.25}, "broken_bonds_angstrom": {"Ga24–N39": 4.18, "N39–Al51": 3.05, "N39–Ga57": 3.79, "N71–Ga87": 2.92}}], "r²SCAN": [{"eV_higher": 0.11, "net_spin_moment_mu_B": 1, "new_bonds_angstrom": {"Ga24–O160": 2.04, "N39–N71": 1.16}, "broken_bonds_angstrom": {"Ga24–N39": 4.2, "N39–Al51": 3.12, "N39–Ga57": 3.48, "N71–Ga87": 2.81}}]}}, {"charge": "+3", "formation_energy_eV": {"HSE06": 6.91, "HISS": 6.49, "r²SCAN": 8.81}, "in_HSE06": {"net_spin_moment_mu_B": 0, "atoms": [{"atom": "N42", "bonds_angstrom": {"N39": 1.402, "Ga58": 2.059, "Ga59": 2.059, "Ga27": 2.116}, "bond_angles_degrees": [98.4, 102.1, 104.8, 106.9, 119.0, 123.6], "iao_charge": -0.51, "iao_charge_in_the_clean_stack": -0.91}, {"atom": "N38", "bonds_angstrom": {"Al50": 1.797, "Al23": 1.809, "Al53": 1.809}, "bond_angles_degrees": [112.4, 113.4, 116.9], "iao_charge": -1.13, "iao_charge_in_the_clean_stack": -1.07}, {"atom": "N71", "bonds_angstrom": {"N39": 1.263, "Ga87": 2.035, "Al84": 2.055}, "bond_angles_degrees": [108.3, 119.0, 120.5], "iao_charge": -0.39, "iao_charge_in_the_clean_stack": -0.96}, {"atom": "N39", "bonds_angstrom": {"N71": 1.263, "N42": 1.402}, "bond_angles_degrees": [120.4], "iao_charge": 0.09, "iao_charge_in_the_clean_stack": -0.95}, {"atom": "Ga24", "bonds_angstrom": {"N12": 1.885, "N6": 1.922, "N11": 1.975, "O160": 2.034}, "bond_angles_degrees": [79.1, 87.2, 111.0, 115.8, 121.2, 122.4], "iao_charge": 0.91, "iao_charge_in_the_clean_stack": 0.83}, {"atom": "Al51", "bonds_angstrom": {"N36": 1.813, "N37": 1.823, "N66": 1.838}, "bond_angles_degrees": [116.6, 118.8, 120.5], "iao_charge": 1.12, "iao_charge_in_the_clean_stack": 1.06}, {"atom": "Ga57", "bonds_angstrom": {"N34": 1.856, "N32": 1.858, "N72": 1.877}, "bond_angles_degrees": [116.1, 118.3, 118.6], "iao_charge": 0.89, "iao_charge_in_the_clean_stack": 0.84}, {"atom": "Ga83", "bonds_angstrom": {"N68": 1.875, "N65": 1.894, "N98": 1.907}, "bond_angles_degrees": [116.6, 117.3, 119.4], "iao_charge": 0.91, "iao_charge_in_the_clean_stack": 0.85}], "distances_across_the_defect_angstrom": {"N71–N39": 1.26, "N42–N39": 1.4, "N42–N71": 2.31, "N38–N39": 2.84, "N42–N38": 3.27, "N38–N71": 3.33}, "new_bonds_angstrom": {"Ga24–O160": 2.03, "N39–N42": 1.4, "N39–N71": 1.26}, "broken_bonds_angstrom": {"Ga24–N39": 4.11, "N39–Al51": 3.74, "N39–Ga57": 3.03, "N71–Ga83": 2.9}, "largest_move_of_a_host_atom_angstrom": {"within 5 Å": 2.02, "beyond": 0.48}, "localised_orbitals": [{"eV": -0.66, "spin": "both", "filling": 1.0, "share_on_the_near_atoms": 0.76, "largest_shares": {"N38": 0.59}}, {"eV": 1.83, "spin": "both", "filling": 0.0, "share_on_the_near_atoms": 0.79, "largest_shares": {"N39": 0.3, "N71": 0.21, "Ga83": 0.07, "N42": 0.06}}, {"eV": 2.45, "spin": "both", "filling": 0.0, "share_on_the_near_atoms": 0.56, "largest_shares": {"Al51": 0.18, "Ga57": 0.16, "N39": 0.09, "Ga24": 0.06}}], "included_correction_for_periodic_images_eV": 1.19, "near_atoms_angstrom": {"N39": [0.37, 0.59, 0.26], "N71": [0.29, 0.45, 1.51], "N42": [1.61, 0.53, -0.39], "N38": [-0.47, -1.98, -0.65], "Ga27": [1.67, 0.5, -2.51], "Al50": [-2.12, -2.25, 0.01], "Al84": [-1.26, 1.34, 2.52], "Al23": [-0.45, -1.88, -2.45], "Al53": [0.86, -3.0, 0.02], "N11": [-0.05, -0.13, -3.17], "Ga58": [3.09, -0.82, 0.1], "Ga59": [2.31, 2.4, 0.12], "Ga87": [1.96, 0.56, 2.66], "Al51": [-3.37, 0.64, 0.13], "Ga83": [-0.45, -2.07, 2.75], "Ga57": [-0.72, 3.42, 0.19], "N66": [-2.96, 0.75, 1.92], "N65": [-2.15, -2.23, 1.94], "N36": [-3.46, -0.99, -0.65], "N68": [0.96, -3.02, 1.95], "N34": [0.97, 3.6, -0.56], "N72": [-0.78, 3.09, 2.04], "Ga24": [-1.34, 1.35, -3.41], "N12": [-0.79, 3.15, -3.28], "N37": [-4.29, 1.99, -0.69], "N6": [-3.18, 0.84, -3.55], "N32": [-2.13, 4.34, -0.59], "N98": [-0.32, -1.76, 4.63], "O160": [-0.44, 1.32, -5.23]}}, "change of HSE06's formation energy in a cell of twice the area, eV": -0.1, "higher_forms_without_the_electronic_search": {"HSE06": [{"eV_higher": 0.04, "net_spin_moment_mu_B": 0, "new_bonds_angstrom": {"Ga24–O160": 2.09, "Ga27–O255": 1.99, "N39–N42": 1.27, "N39–N71": 1.37, "N42–Al51": 1.99, "N42–Ga57": 2.08, "O172–Si192": 1.89}, "broken_bonds_angstrom": {"Ga24–N39": 4.21, "Ga27–N42": 4.35, "N39–Al51": 3.03, "N39–Ga57": 2.6, "N42–Ga58": 4.91, "N42–Ga59": 3.71}}], "r²SCAN": [{"eV_higher": 0.08, "net_spin_moment_mu_B": 0, "new_bonds_angstrom": {"Ga24–O160": 2.11, "Ga27–O255": 2.0, "N39–N42": 1.29, "N39–N71": 1.38, "N42–Al51": 1.99, "N42–Ga57": 2.08, "O172–Si192": 1.9}, "broken_bonds_angstrom": {"Ga24–N39": 4.18, "Ga27–N42": 4.34, "N39–Al51": 3.03, "N39–Ga57": 2.62, "N42–Ga58": 4.9, "N42–Ga59": 3.7}}, {"eV_higher": 0.24, "net_spin_moment_mu_B": 0, "new_bonds_angstrom": {"Ga24–O160": 2.05, "N38–N39": 1.47, "N39–N71": 1.27}, "broken_bonds_angstrom": {"Ga24–N39": 4.17, "N39–Al51": 3.04, "N39–Ga57": 3.73, "N71–Ga87": 2.83}}, {"eV_higher": 0.47, "net_spin_moment_mu_B": 0, "new_bonds_angstrom": {"Ga24–O160": 2.05, "N38–N39": 1.64, "N39–N42": 1.57, "N39–N71": 1.57}, "broken_bonds_angstrom": {"Ga24–N39": 4.11, "N39–Al51": 3.6, "N39–Ga57": 3.61}}, {"eV_higher": 0.56, "net_spin_moment_mu_B": 0, "new_bonds_angstrom": {"Ga27–O255": 1.99, "N38–N42": 1.64, "N39–N42": 1.6, "N42–N71": 1.56, "O172–Si192": 1.96}, "broken_bonds_angstrom": {"Ga27–N42": 3.85, "N42–Ga58": 3.59, "N42–Ga59": 3.66}}, {"eV_higher": 1.73, "net_spin_moment_mu_B": 0, "new_bonds_angstrom": {"N38–N71": 1.17}, "broken_bonds_angstrom": {"Al23–N38": 3.95, "N38–Al50": 3.25, "N38–Al53": 3.44, "N71–Ga83": 2.46, "N71–Ga87": 2.47}}]}}, {"charge": "+2", "formation_energy_eV": {"HSE06": 7.87, "HISS": 7.76, "r²SCAN": 9.18}, "in_HSE06": {"net_spin_moment_mu_B": 1, "atoms": [{"atom": "N42", "bonds_angstrom": {"N39": 1.454, "Ga59": 2.011, "Ga58": 2.035, "Ga27": 2.113}, "bond_angles_degrees": [100.3, 100.9, 103.8, 106.9, 119.2, 123.8], "iao_charge": -0.52, "iao_charge_in_the_clean_stack": -0.91}, {"atom": "N38", "bonds_angstrom": {"Al50": 1.797, "Al23": 1.799, "Al53": 1.81}, "bond_angles_degrees": [112.9, 114.0, 118.0], "iao_charge": -1.13, "iao_charge_in_the_clean_stack": -1.07}, {"atom": "N71", "bonds_angstrom": {"N39": 1.421, "Al84": 1.976, "Ga87": 1.988, "Ga83": 2.192}, "bond_angles_degrees": [99.2, 101.2, 107.8, 108.1, 112.6, 126.2], "iao_charge": -0.56, "iao_charge_in_the_clean_stack": -0.96}, {"atom": "N39", "bonds_angstrom": {"N71": 1.421, "N42": 1.454}, "bond_angles_degrees": [118.9], "iao_charge": -0.06, "iao_charge_in_the_clean_stack": -0.95}, {"atom": "Ga24", "bonds_angstrom": {"N12": 1.887, "N6": 1.922, "N11": 1.973, "O160": 2.036}, "bond_angles_degrees": [79.1, 86.9, 110.6, 115.9, 121.4, 122.3], "iao_charge": 0.91, "iao_charge_in_the_clean_stack": 0.83}, {"atom": "Al51", "bonds_angstrom": {"N36": 1.819, "N37": 1.827, "N66": 1.836}, "bond_angles_degrees": [115.4, 120.0, 120.0], "iao_charge": 1.11, "iao_charge_in_the_clean_stack": 1.06}, {"atom": "Ga57", "bonds_angstrom": {"N34": 1.857, "N72": 1.873, "N32": 1.876}, "bond_angles_degrees": [116.4, 116.4, 117.5], "iao_charge": 0.88, "iao_charge_in_the_clean_stack": 0.84}], "distances_across_the_defect_angstrom": {"N71–N39": 1.42, "N42–N39": 1.45, "N42–N71": 2.48, "N38–N39": 2.85, "N42–N38": 3.28, "N38–N71": 3.32}, "new_bonds_angstrom": {"Ga24–O160": 2.04, "N39–N42": 1.45, "N39–N71": 1.42}, "broken_bonds_angstrom": {"Ga24–N39": 4.14, "N39–Al51": 3.64, "N39–Ga57": 2.97}, "largest_move_of_a_host_atom_angstrom": {"within 5 Å": 2.0, "beyond": 0.48}, "hirshfeld_spins": {"N39": 0.58, "N71": 0.1}, "hyperfine_couplings_MHz": [{"atom": "Ga83", "isotope": "Ga-69", "isotropic": 174.7, "principal_values": [159.5, 160.0, 204.5]}, {"atom": "Ga59", "isotope": "Ga-69", "isotropic": 157.7, "principal_values": [147.5, 149.0, 176.6]}, {"atom": "N39", "isotope": "N-14", "isotropic": 52.2, "principal_values": [14.2, 14.5, 127.9]}, {"atom": "N71", "isotope": "N-14", "isotropic": -1.3, "principal_values": [-6.3, -5.4, 7.7]}], "localised_orbitals": [{"eV": -0.4, "spin": "up", "filling": 1.0, "share_on_the_near_atoms": 0.5, "largest_shares": {"N38": 0.29, "H156": 0.06, "N71": 0.05, "N39": 0.05}}, {"eV": -0.22, "spin": "down", "filling": 1.0, "share_on_the_near_atoms": 0.78, "largest_shares": {"N38": 0.6}}, {"eV": 0.09, "spin": "up", "filling": 1.0, "share_on_the_near_atoms": 0.8, "largest_shares": {"N39": 0.29, "N38": 0.19, "N71": 0.11, "N42": 0.08}}, {"eV": 2.58, "spin": "down", "filling": 0.0, "share_on_the_near_atoms": 0.68, "largest_shares": {"N39": 0.25, "Ga57": 0.16, "Al51": 0.07, "N71": 0.04}}, {"eV": 2.7, "spin": "up", "filling": 0.0, "share_on_the_near_atoms": 0.54, "largest_shares": {"Ga57": 0.19, "Al51": 0.18, "N39": 0.07, "Ga24": 0.07}}, {"eV": 2.91, "spin": "down", "filling": 0.0, "share_on_the_near_atoms": 0.69, "largest_shares": {"N39": 0.28, "Al51": 0.12, "Ga57": 0.05, "N71": 0.04}}], "included_correction_for_periodic_images_eV": 0.55, "near_atoms_angstrom": {"N39": [0.28, 0.54, 0.33], "N42": [1.57, 0.51, -0.33], "N71": [0.21, 0.2, 1.71], "N38": [-0.48, -2.03, -0.66], "Ga27": [1.65, 0.47, -2.44], "Al84": [-1.21, 1.3, 2.54], "Ga83": [-0.35, -1.75, 2.54], "Al50": [-2.13, -2.27, 0.01], "Al23": [-0.46, -1.9, -2.45], "Al53": [0.87, -3.03, 0.02], "Ga58": [3.04, -0.82, 0.11], "N11": [-0.06, -0.14, -3.15], "Ga59": [2.27, 2.34, 0.14], "Ga87": [1.91, 0.56, 2.68], "Ga57": [-0.72, 3.34, 0.2], "Al51": [-3.36, 0.64, 0.14], "N66": [-2.95, 0.76, 1.93], "N36": [-3.47, -0.99, -0.66], "N34": [0.97, 3.58, -0.55], "N72": [-0.77, 3.07, 2.06], "Ga24": [-1.34, 1.33, -3.4], "N12": [-0.8, 3.14, -3.27], "N37": [-4.29, 1.98, -0.68], "N32": [-2.12, 4.3, -0.58], "N6": [-3.19, 0.83, -3.54], "O160": [-0.44, 1.31, -5.22]}}, "change of HSE06's formation energy in a cell of twice the area, eV": 0.0, "higher_forms_without_the_electronic_search": {"r²SCAN": [{"eV_higher": 0.15, "net_spin_moment_mu_B": 1, "new_bonds_angstrom": {"Ga24–O160": 2.05, "N38–N39": 1.51, "N39–N71": 1.43}, "broken_bonds_angstrom": {"Ga24–N39": 4.2, "N39–Al51": 2.88, "N39–Ga57": 3.67}}, {"eV_higher": 0.62, "net_spin_moment_mu_B": 1, "new_bonds_angstrom": {"N38–N42": 1.5, "N39–N42": 1.47, "N42–N71": 1.42}, "broken_bonds_angstrom": {"Ga27–N42": 3.61, "N42–Ga58": 3.56, "N42–Ga59": 3.68}}, {"eV_higher": 0.74, "net_spin_moment_mu_B": 1, "new_bonds_angstrom": {"Ga27–O255": 2.1, "N38–N42": 1.63, "N39–N42": 1.61, "N42–N71": 1.56, "O172–Si192": 2.08}, "broken_bonds_angstrom": {"Ga27–N42": 3.77, "N42–Ga58": 3.37, "N42–Ga59": 3.46}}, {"eV_higher": 1.23, "net_spin_moment_mu_B": 1, "new_bonds_angstrom": {"Ga24–O160": 2.05, "N39–N71": 1.43}, "broken_bonds_angstrom": {"Ga24–N39": 4.03}}, {"eV_higher": 1.65, "net_spin_moment_mu_B": 1, "new_bonds_angstrom": {"N38–N71": 1.19}, "broken_bonds_angstrom": {"Al23–N38": 3.69, "N38–Al50": 3.16, "N38–Al53": 3.26, "N71–Ga83": 2.42}}]}}, {"charge": "+1", "formation_energy_eV": {"HSE06": 8.84, "HISS": 8.53, "r²SCAN": 9.14}, "in_HSE06": {"net_spin_moment_mu_B": 0, "atoms": [{"atom": "N42", "bonds_angstrom": {"Ga58": 1.935, "Ga27": 1.946, "Ga59": 1.95}, "bond_angles_degrees": [115.3, 115.6, 116.6], "iao_charge": -0.58, "iao_charge_in_the_clean_stack": -0.91}, {"atom": "N38", "bonds_angstrom": {"Al50": 1.9, "Al23": 1.904, "Al53": 1.907}, "bond_angles_degrees": [115.3, 115.7, 118.0], "iao_charge": -0.73, "iao_charge_in_the_clean_stack": -1.07}, {"atom": "N71", "bonds_angstrom": {"Al84": 1.887, "Ga87": 1.938, "Ga83": 1.939}, "bond_angles_degrees": [113.7, 116.5, 116.6], "iao_charge": -0.64, "iao_charge_in_the_clean_stack": -0.96}, {"atom": "N39", "bonds_angstrom": {"Al51": 1.898, "Ga57": 1.963, "Ga24": 1.987}, "bond_angles_degrees": [114.6, 116.6, 119.2], "iao_charge": -0.63, "iao_charge_in_the_clean_stack": -0.95}], "distances_across_the_defect_angstrom": {"N38–N71": 3.61, "N42–N38": 3.63, "N42–N71": 3.63, "N38–N39": 3.67, "N42–N39": 3.7, "N71–N39": 3.7}, "largest_move_of_a_host_atom_angstrom": {"within 5 Å": 0.36, "beyond": 0.06}, "hirshfeld_spins": {"N42": -0.77, "N39": 0.76, "N38": -0.74, "N71": 0.73}, "localised_orbitals": [{"eV": 1.24, "spin": "up", "filling": 0.0, "share_on_the_near_atoms": 0.82, "largest_shares": {"N38": 0.5, "N42": 0.19}}, {"eV": 1.42, "spin": "down", "filling": 0.0, "share_on_the_near_atoms": 0.8, "largest_shares": {"N39": 0.34, "N71": 0.34}}, {"eV": 1.74, "spin": "up", "filling": 0.0, "share_on_the_near_atoms": 0.83, "largest_shares": {"N42": 0.52, "N38": 0.21}}], "included_correction_for_periodic_images_eV": 0.12, "near_atoms_angstrom": {"N38": [-0.48, -2.04, -0.67], "N42": [2.04, 0.57, -0.71], "N71": [0.0, 0.03, 2.25], "N39": [-1.55, 1.47, -0.79], "Al50": [-2.21, -2.26, 0.07], "N11": [0.0, -0.05, -3.17], "Al23": [-0.41, -1.82, -2.56], "Al51": [-3.1, 0.76, 0.03], "Ga57": [-0.84, 3.09, 0.06], "Al53": [0.95, -3.06, 0.08], "Al84": [-1.33, 1.31, 2.62], "Ga27": [1.81, 0.53, -2.64], "Ga58": [3.15, -0.82, 0.05], "Ga59": [2.25, 2.34, 0.07], "Ga83": [-0.42, -1.81, 2.69], "Ga87": [1.83, 0.53, 2.67], "Ga24": [-1.35, 1.34, -2.76]}}, "change of HSE06's formation energy in a cell of twice the area, eV": -0.02, "higher_forms_without_the_electronic_search": {"HSE06": [{"eV_higher": 0.05, "net_spin_moment_mu_B": 4}], "r²SCAN": [{"eV_higher": 0.05, "net_spin_moment_mu_B": 4}, {"eV_higher": 1.03, "net_spin_moment_mu_B": 0, "new_bonds_angstrom": {"Ga27–Ga58": 2.83, "N38–N42": 1.63, "N39–N42": 1.61, "N42–N71": 1.56}, "broken_bonds_angstrom": {"Ga27–N42": 3.34, "N42–Ga58": 3.3, "N42–Ga59": 3.42}}, {"eV_higher": 1.27, "net_spin_moment_mu_B": 2, "new_bonds_angstrom": {"Ga24–O160": 2.1, "N39–N42": 1.17, "N42–Al51": 1.95}, "broken_bonds_angstrom": {"Ga24–N39": 2.81, "Ga27–N42": 3.75, "N39–Al51": 2.88, "N42–Ga58": 4.92, "N42–Ga59": 4.23}}, {"eV_higher": 1.35, "net_spin_moment_mu_B": 0, "new_bonds_angstrom": {"Ga24–O160": 2.08, "N38–N39": 1.62, "N39–N71": 1.52}, "broken_bonds_angstrom": {"Ga24–N39": 4.19, "N39–Ga57": 3.63}}, {"eV_higher": 1.44, "net_spin_moment_mu_B": 0, "new_bonds_angstrom": {"Ga24–O160": 2.06, "N39–N42": 1.57, "N39–N71": 1.53}, "broken_bonds_angstrom": {"Ga24–N39": 3.99, "N39–Al51": 3.41, "N39–Ga57": 2.46}}, {"eV_higher": 1.47, "net_spin_moment_mu_B": 0}, {"eV_higher": 1.74, "net_spin_moment_mu_B": 0, "new_bonds_angstrom": {"N37–N39": 1.7}, "broken_bonds_angstrom": {"N37–Ga60": 3.06}}, {"eV_higher": 2.37, "net_spin_moment_mu_B": 0, "new_bonds_angstrom": {"N39–Al84": 2.13, "N71–N99": 1.68}, "broken_bonds_angstrom": {"Al84–N99": 2.68}}]}}, {"charge": "0", "formation_energy_eV": {"HSE06": 9.55, "HISS": 9.75, "r²SCAN": 9.25}, "in_HSE06": {"net_spin_moment_mu_B": 3, "atoms": [{"atom": "N42", "bonds_angstrom": {"Ga58": 1.925, "Ga27": 1.933, "Ga59": 1.942}, "bond_angles_degrees": [115.4, 115.8, 116.5], "iao_charge": -0.59, "iao_charge_in_the_clean_stack": -0.91}, {"atom": "N38", "bonds_angstrom": {"Al23": 1.831, "Al50": 1.831, "Al53": 1.835}, "bond_angles_degrees": [112.6, 113.0, 115.5], "iao_charge": -1.06, "iao_charge_in_the_clean_stack": -1.07}, {"atom": "N71", "bonds_angstrom": {"Al84": 1.875, "Ga87": 1.927, "Ga83": 1.928}, "bond_angles_degrees": [113.7, 116.7, 116.8], "iao_charge": -0.65, "iao_charge_in_the_clean_stack": -0.96}, {"atom": "N39", "bonds_angstrom": {"Al51": 1.889, "Ga57": 1.953, "Ga24": 1.974}, "bond_angles_degrees": [115.2, 116.4, 119.0], "iao_charge": -0.64, "iao_charge_in_the_clean_stack": -0.95}], "distances_across_the_defect_angstrom": {"N38–N71": 3.48, "N42–N38": 3.51, "N38–N39": 3.56, "N42–N71": 3.62, "N71–N39": 3.68, "N42–N39": 3.69}, "largest_move_of_a_host_atom_angstrom": {"within 5 Å": 0.35, "beyond": 0.06}, "hirshfeld_spins": {"N42": 0.74, "N39": 0.74, "N71": 0.71, "N38": 0.17}, "hyperfine_couplings_MHz": [{"atom": "N42", "isotope": "N-14", "isotropic": 12.0, "principal_values": [-0.8, -0.8, 37.7]}, {"atom": "N39", "isotope": "N-14", "isotropic": 10.7, "principal_values": [-2.1, -1.9, 36.1]}, {"atom": "N71", "isotope": "N-14", "isotropic": 11.0, "principal_values": [-1.5, -1.3, 35.9]}, {"atom": "N38", "isotope": "N-14", "isotropic": 6.0, "principal_values": [3.0, 3.0, 12.1]}], "localised_orbitals": [{"eV": -0.05, "spin": "up", "filling": 1.0, "share_on_the_near_atoms": 0.43, "largest_shares": {"N38": 0.36}}, {"eV": 0.39, "spin": "down", "filling": 1.0, "share_on_the_near_atoms": 0.77, "largest_shares": {"N38": 0.53}}, {"eV": 1.84, "spin": "down", "filling": 0.0, "share_on_the_near_atoms": 0.82, "largest_shares": {"N42": 0.2, "N71": 0.2, "N39": 0.17, "N38": 0.15}}, {"eV": 2.27, "spin": "down", "filling": 0.0, "share_on_the_near_atoms": 0.82, "largest_shares": {"N71": 0.28, "N42": 0.28, "N39": 0.18}}, {"eV": 2.3, "spin": "down", "filling": 0.0, "share_on_the_near_atoms": 0.82, "largest_shares": {"N39": 0.33, "N42": 0.21, "N71": 0.18}}], "included_correction_for_periodic_images_eV": 0.0, "near_atoms_angstrom": {"N38": [-0.44, -1.92, -0.62], "N42": [2.03, 0.56, -0.71], "N71": [0.0, 0.03, 2.23], "N39": [-1.54, 1.46, -0.79], "Al23": [-0.4, -1.81, -2.45], "Al50": [-2.12, -2.23, 0.04], "Al53": [0.88, -3.0, 0.05], "Al51": [-3.09, 0.75, 0.02], "N11": [0.0, -0.04, -3.18], "Ga57": [-0.84, 3.08, 0.05], "Al84": [-1.32, 1.3, 2.6], "Ga27": [1.79, 0.53, -2.63], "Ga83": [-0.42, -1.81, 2.65], "Ga58": [3.13, -0.82, 0.04], "Ga59": [2.25, 2.33, 0.06], "Ga87": [1.82, 0.52, 2.65], "Ga24": [-1.34, 1.33, -2.75]}}, "change of HSE06's formation energy in a cell of twice the area, eV": -0.01, "higher_forms_without_the_electronic_search": {"HSE06": [{"eV_higher": 0.03, "net_spin_moment_mu_B": 1}], "r²SCAN": [{"eV_higher": 0.07, "net_spin_moment_mu_B": 1}, {"eV_higher": 1.42, "net_spin_moment_mu_B": 1, "new_bonds_angstrom": {"N37–N39": 1.7}, "broken_bonds_angstrom": {"N37–Ga60": 3.07}}, {"eV_higher": 1.86, "net_spin_moment_mu_B": 1, "new_bonds_angstrom": {"N39–Al84": 2.07, "N71–N99": 1.68}, "broken_bonds_angstrom": {"Al84–N99": 2.72}}]}}, {"charge": "−1", "formation_energy_eV": {"HSE06": 11.37, "HISS": 11.98, "r²SCAN": 10.62}, "in_HSE06": {"net_spin_moment_mu_B": 2, "atoms": [{"atom": "N42", "bonds_angstrom": {"Ga27": 1.93, "Ga58": 1.93, "Ga59": 1.947}, "bond_angles_degrees": [115.7, 116.4, 116.5], "iao_charge": -0.58, "iao_charge_in_the_clean_stack": -0.91}, {"atom": "N38", "bonds_angstrom": {"Al23": 1.811, "Al50": 1.821, "Al53": 1.825}, "bond_angles_degrees": [112.9, 113.3, 116.2], "iao_charge": -1.11, "iao_charge_in_the_clean_stack": -1.07}, {"atom": "N71", "bonds_angstrom": {"Al84": 1.835, "Ga83": 1.896, "Ga87": 1.899, "Al116": 2.051}, "bond_angles_degrees": [86.7, 87.4, 88.0, 117.7, 120.8, 120.9], "iao_charge": -1.01, "iao_charge_in_the_clean_stack": -0.96}, {"atom": "N39", "bonds_angstrom": {"Al51": 1.893, "Ga57": 1.959, "Ga24": 1.97}, "bond_angles_degrees": [115.4, 116.8, 119.1], "iao_charge": -0.63, "iao_charge_in_the_clean_stack": -0.95}, {"atom": "Al116", "bonds_angstrom": {"N102": 1.869, "N98": 1.876, "N99": 1.884, "N71": 2.051}, "bond_angles_degrees": [87.9, 91.3, 92.4, 117.8, 119.7, 122.5], "iao_charge": 1.12, "iao_charge_in_the_clean_stack": 1.07}, {"atom": "N131", "bonds_angstrom": {"Al144": 1.841, "Ga143": 1.911, "Ga147": 1.913}, "bond_angles_degrees": [111.8, 118.5, 122.9], "iao_charge": -0.97, "iao_charge_in_the_clean_stack": -0.94}], "distances_across_the_defect_angstrom": {"N42–N38": 3.55, "N38–N39": 3.6, "N42–N39": 3.71, "N38–N71": 3.74, "N42–N71": 3.85, "N71–N39": 3.91}, "new_bonds_angstrom": {"N71–Al116": 2.05}, "broken_bonds_angstrom": {"Al116–N131": 3.07}, "largest_move_of_a_host_atom_angstrom": {"within 5 Å": 0.74, "beyond": 0.34}, "hirshfeld_spins": {"N42": 0.76, "N39": 0.75}, "hyperfine_couplings_MHz": [{"atom": "N42", "isotope": "N-14", "isotropic": 17.8, "principal_values": [-1.8, -1.8, 56.9]}, {"atom": "N39", "isotope": "N-14", "isotropic": 15.9, "principal_values": [-3.6, -3.3, 54.6]}, {"atom": "N38", "isotope": "N-14", "isotropic": 3.9, "principal_values": [2.0, 2.3, 7.3]}, {"atom": "N37", "isotope": "N-14", "isotropic": 3.1, "principal_values": [1.8, 1.9, 5.5]}], "localised_orbitals": [{"eV": 0.54, "spin": "up", "filling": 1.0, "share_on_the_near_atoms": 0.67, "largest_shares": {"N38": 0.5, "N71": 0.09}}, {"eV": 0.7, "spin": "down", "filling": 1.0, "share_on_the_near_atoms": 0.73, "largest_shares": {"N38": 0.53}}, {"eV": 2.23, "spin": "down", "filling": 0.0, "share_on_the_near_atoms": 0.83, "largest_shares": {"N42": 0.36, "N39": 0.3, "N38": 0.06}}, {"eV": 2.55, "spin": "down", "filling": 0.0, "share_on_the_near_atoms": 0.82, "largest_shares": {"N39": 0.39, "N42": 0.34}}], "included_correction_for_periodic_images_eV": 0.12, "near_atoms_angstrom": {"N38": [-0.45, -1.95, -0.65], "N42": [2.05, 0.56, -0.73], "N39": [-1.55, 1.47, -0.8], "N71": [0.0, 0.03, 2.48], "Al50": [-2.12, -2.25, 0.01], "Al23": [-0.4, -1.83, -2.46], "Al53": [0.88, -3.01, 0.02], "Ga83": [-0.42, -1.82, 2.55], "Al84": [-1.32, 1.3, 2.57], "Al51": [-3.09, 0.74, 0.01], "N11": [0.0, -0.05, -3.19], "Ga57": [-0.83, 3.08, 0.05], "Ga87": [1.83, 0.52, 2.59], "Ga27": [1.8, 0.52, -2.64], "Ga59": [2.26, 2.34, 0.05], "Ga58": [3.14, -0.84, 0.02], "Ga24": [-1.34, 1.33, -2.76], "Al116": [0.02, 0.01, 4.54], "N99": [-1.32, 1.33, 4.49], "N102": [1.82, 0.51, 4.57], "N98": [-0.37, -1.83, 4.6], "N131": [-0.09, 0.1, 7.61], "Al144": [-1.45, 1.32, 7.82], "Ga147": [1.75, 0.54, 7.87], "Ga143": [-0.45, -1.73, 7.99]}}, "change of HSE06's formation energy in a cell of twice the area, eV": 0.0, "higher_forms_without_the_electronic_search": {"r²SCAN": [{"eV_higher": 0.38, "net_spin_moment_mu_B": 0}, {"eV_higher": 0.77, "net_spin_moment_mu_B": 0, "new_bonds_angstrom": {"N71–Al116": 2.01}, "broken_bonds_angstrom": {"Al116–N131": 3.22}}, {"eV_higher": 1.21, "net_spin_moment_mu_B": 0, "new_bonds_angstrom": {"N37–N39": 1.69}, "broken_bonds_angstrom": {"N37–Ga60": 3.09}}, {"eV_higher": 1.59, "net_spin_moment_mu_B": 0, "new_bonds_angstrom": {"N39–Al84": 2.03, "N71–N99": 1.67}, "broken_bonds_angstrom": {"Al84–N99": 2.74}}]}}, {"charge": "−2", "formation_energy_eV": {"HSE06": 13.19, "HISS": 14.24, "r²SCAN": 11.9}, "in_HSE06": {"net_spin_moment_mu_B": 1, "atoms": [{"atom": "N42", "bonds_angstrom": {"Ga27": 1.851, "Ga58": 1.86, "Ga59": 1.864}, "bond_angles_degrees": [112.4, 112.4, 114.3], "iao_charge": -0.92, "iao_charge_in_the_clean_stack": -0.91}, {"atom": "N38", "bonds_angstrom": {"Al50": 1.802, "Al23": 1.803, "Al53": 1.814}, "bond_angles_degrees": [113.0, 114.4, 118.0], "iao_charge": -1.13, "iao_charge_in_the_clean_stack": -1.07}, {"atom": "N71", "bonds_angstrom": {"Al84": 1.832, "Ga83": 1.892, "Ga87": 1.902, "Al116": 2.004}, "bond_angles_degrees": [87.9, 88.4, 88.9, 117.8, 120.5, 121.5], "iao_charge": -1.01, "iao_charge_in_the_clean_stack": -0.96}, {"atom": "N39", "bonds_angstrom": {"Al51": 1.889, "Ga57": 1.953, "Ga24": 1.965}, "bond_angles_degrees": [116.3, 116.5, 119.2], "iao_charge": -0.63, "iao_charge_in_the_clean_stack": -0.95}, {"atom": "Al116", "bonds_angstrom": {"N102": 1.865, "N98": 1.876, "N99": 1.887, "N71": 2.004}, "bond_angles_degrees": [88.7, 92.4, 93.4, 117.9, 119.5, 122.4], "iao_charge": 1.12, "iao_charge_in_the_clean_stack": 1.07}, {"atom": "N131", "bonds_angstrom": {"Al144": 1.836, "Ga143": 1.907, "Ga147": 1.909}, "bond_angles_degrees": [112.1, 119.0, 123.5], "iao_charge": -0.98, "iao_charge_in_the_clean_stack": -0.94}], "distances_across_the_defect_angstrom": {"N42–N38": 3.49, "N42–N39": 3.6, "N38–N39": 3.64, "N42–N71": 3.74, "N38–N71": 3.77, "N71–N39": 3.92}, "new_bonds_angstrom": {"N71–Al116": 2.0}, "broken_bonds_angstrom": {"Al116–N131": 3.15}, "largest_move_of_a_host_atom_angstrom": {"within 5 Å": 0.78, "beyond": 0.37}, "hirshfeld_spins": {"N39": 0.75}, "hyperfine_couplings_MHz": [{"atom": "N39", "isotope": "N-14", "isotropic": 32.6, "principal_values": [-6.6, -5.9, 110.2]}, {"atom": "Ga57", "isotope": "Ga-69", "isotropic": -103.4, "principal_values": [-105.2, -103.5, -101.4]}, {"atom": "Ga24", "isotope": "Ga-69", "isotropic": -93.6, "principal_values": [-98.5, -94.0, -88.4]}, {"atom": "Al51", "isotope": "Al-27", "isotropic": -31.7, "principal_values": [-33.4, -32.3, -29.4]}], "localised_orbitals": [{"eV": 1.04, "spin": "up", "filling": 1.0, "share_on_the_near_atoms": 0.72, "largest_shares": {"N38": 0.37, "N42": 0.19}}, {"eV": 1.05, "spin": "down", "filling": 1.0, "share_on_the_near_atoms": 0.71, "largest_shares": {"N38": 0.34, "N42": 0.19, "N71": 0.07}}, {"eV": 1.37, "spin": "up", "filling": 1.0, "share_on_the_near_atoms": 0.79, "largest_shares": {"N42": 0.43, "N38": 0.26}}, {"eV": 1.44, "spin": "down", "filling": 1.0, "share_on_the_near_atoms": 0.8, "largest_shares": {"N42": 0.42, "N38": 0.27}}, {"eV": 2.89, "spin": "down", "filling": 0.0, "share_on_the_near_atoms": 0.82, "largest_shares": {"N39": 0.68}}], "included_correction_for_periodic_images_eV": 0.55, "near_atoms_angstrom": {"N42": [1.92, 0.55, -0.66], "N38": [-0.47, -2.0, -0.65], "N39": [-1.56, 1.47, -0.8], "N71": [-0.01, 0.02, 2.49], "Al23": [-0.41, -1.82, -2.45], "Al50": [-2.13, -2.26, 0.01], "Ga27": [1.79, 0.53, -2.51], "Al53": [0.88, -3.01, 0.01], "Ga83": [-0.42, -1.82, 2.53], "Al84": [-1.32, 1.3, 2.56], "Ga58": [3.07, -0.76, -0.02], "Ga87": [1.83, 0.52, 2.54], "Al51": [-3.09, 0.73, 0.01], "Ga57": [-0.82, 3.07, 0.04], "N11": [-0.01, -0.05, -3.18], "Ga59": [2.25, 2.25, 0.01], "Ga24": [-1.33, 1.32, -2.74], "Al116": [0.02, 0.0, 4.5], "N99": [-1.32, 1.32, 4.49], "N102": [1.81, 0.51, 4.56], "N98": [-0.38, -1.83, 4.59], "N131": [-0.1, 0.1, 7.64], "Al144": [-1.46, 1.32, 7.82], "Ga147": [1.75, 0.54, 7.87], "Ga143": [-0.45, -1.74, 7.99]}}, "change of HSE06's formation energy in a cell of twice the area, eV": 0.01, "higher_forms_without_the_electronic_search": {"r²SCAN": [{"eV_higher": 0.04, "net_spin_moment_mu_B": 1}]}}, {"charge": "−3", "formation_energy_eV": {"HSE06": 15.58, "HISS": 17.07, "r²SCAN": 13.84}, "in_HSE06": {"net_spin_moment_mu_B": 0, "atoms": [{"atom": "N42", "bonds_angstrom": {"Ga27": 1.846, "Ga58": 1.847, "Ga59": 1.858}, "bond_angles_degrees": [112.1, 113.4, 116.0], "iao_charge": -0.92, "iao_charge_in_the_clean_stack": -0.91}, {"atom": "N38", "bonds_angstrom": {"Al50": 1.799, "Al23": 1.8, "Al53": 1.802}, "bond_angles_degrees": [113.7, 114.1, 119.6], "iao_charge": -1.13, "iao_charge_in_the_clean_stack": -1.07}, {"atom": "N71", "bonds_angstrom": {"Al84": 1.837, "Ga83": 1.887, "Ga87": 1.898, "Al116": 1.976}, "bond_angles_degrees": [88.6, 89.0, 90.1, 118.1, 120.4, 121.4], "iao_charge": -1.01, "iao_charge_in_the_clean_stack": -0.96}, {"atom": "N39", "bonds_angstrom": {"Al51": 1.801, "Ga57": 1.864, "Ga24": 1.867}, "bond_angles_degrees": [114.4, 116.1, 117.8], "iao_charge": -0.99, "iao_charge_in_the_clean_stack": -0.95}, {"atom": "Al116", "bonds_angstrom": {"N102": 1.865, "N98": 1.875, "N99": 1.883, "N71": 1.976}, "bond_angles_degrees": [89.2, 93.1, 94.2, 117.7, 119.5, 122.4], "iao_charge": 1.11, "iao_charge_in_the_clean_stack": 1.07}, {"atom": "N131", "bonds_angstrom": {"Al144": 1.834, "Ga143": 1.904, "Ga147": 1.907}, "bond_angles_degrees": [112.4, 119.4, 123.9], "iao_charge": -0.98, "iao_charge_in_the_clean_stack": -0.94}], "distances_across_the_defect_angstrom": {"N42–N38": 3.53, "N42–N39": 3.59, "N38–N39": 3.62, "N42–N71": 3.75, "N38–N71": 3.78, "N71–N39": 3.85}, "new_bonds_angstrom": {"N71–Al116": 1.98}, "broken_bonds_angstrom": {"Al116–N131": 3.2}, "largest_move_of_a_host_atom_angstrom": {"within 5 Å": 0.81, "beyond": 0.4}, "localised_orbitals": [{"eV": 1.41, "spin": "both", "filling": 1.0, "share_on_the_near_atoms": 0.71, "largest_shares": {"N38": 0.27, "N42": 0.15, "N39": 0.14, "N71": 0.05}}, {"eV": 1.87, "spin": "both", "filling": 1.0, "share_on_the_near_atoms": 0.82, "largest_shares": {"N38": 0.31, "N42": 0.26, "N39": 0.14}}, {"eV": 1.98, "spin": "both", "filling": 1.0, "share_on_the_near_atoms": 0.78, "largest_shares": {"N39": 0.36, "N42": 0.24, "N38": 0.08}}], "included_correction_for_periodic_images_eV": 1.25, "near_atoms_angstrom": {"N42": [1.95, 0.54, -0.66], "N38": [-0.47, -2.03, -0.65], "N39": [-1.52, 1.43, -0.76], "N71": [-0.01, 0.01, 2.49], "Al23": [-0.4, -1.81, -2.44], "Al50": [-2.13, -2.24, 0.0], "Ga27": [1.78, 0.53, -2.5], "Ga57": [-0.86, 3.0, 0.0], "Al84": [-1.33, 1.29, 2.52], "Ga83": [-0.43, -1.83, 2.51], "Al51": [-3.04, 0.78, -0.03], "Al53": [0.88, -3.02, 0.01], "Ga87": [1.82, 0.52, 2.52], "Ga59": [2.23, 2.25, 0.01], "Ga58": [3.08, -0.77, -0.02], "N11": [0.0, -0.05, -3.18], "Ga24": [-1.33, 1.32, -2.61], "Al116": [0.01, 0.0, 4.47], "N99": [-1.33, 1.32, 4.47], "N102": [1.8, 0.51, 4.55], "N98": [-0.38, -1.83, 4.59], "N131": [-0.11, 0.1, 7.67], "Al144": [-1.47, 1.31, 7.83], "Ga147": [1.74, 0.54, 7.87], "Ga143": [-0.45, -1.74, 7.99]}}, "change of HSE06's formation energy in a cell of twice the area, eV": -0.07, "higher_forms_without_the_electronic_search": {"r²SCAN": [{"eV_higher": 0.19, "net_spin_moment_mu_B": 0, "broken_bonds_angstrom": {"Ga137–O151": 2.6, "Ga142–O154": 2.69}}, {"eV_higher": 0.77, "net_spin_moment_mu_B": 0, "new_bonds_angstrom": {"Al23–N39": 1.93, "Al23–N42": 1.93, "N38–Ga83": 2.12, "N71–Al116": 1.99}, "broken_bonds_angstrom": {"N5–Al23": 3.82, "N8–Al23": 3.88, "Ga83–N98": 2.77, "Al116–N131": 3.31}}, {"eV_higher": 0.81, "net_spin_moment_mu_B": 0, "new_bonds_angstrom": {"Al23–N39": 1.93, "Al23–N42": 1.93}, "broken_bonds_angstrom": {"N5–Al23": 3.92, "N8–Al23": 3.96}}]}}], "agreement_of_the_functionals": {"formation_energies_of_one_sign": "8 of 8"}, "run_times": ["r²SCAN relaxation in our DFT code, 31 runs (265 to 266 atoms): 43 to 1,318 s each on 16 vCPUs (AMD EPYC, AMD EPYC 9755, Intel Xeon, Intel Xeon 6975P-C).", "search of the defect's forms with the learned potential PET-MAD, 2 runs (265 atoms): 339 to 364 s each on 16 vCPUs (AMD EPYC).", "r²SCAN single point with a search for lower states in our DFT code, 9 runs (265 to 266 atoms): 146 to 2,051 s each on 16 vCPUs (AMD EPYC, AMD EPYC 9755, Intel Xeon).", "r²SCAN rough single points on the proposed forms in our DFT code, 8 runs (265 atoms): 141 to 415 s each on 16 vCPUs (AMD EPYC, Intel Xeon).", "relaxations with a learned potential, and not DFT, 16 runs (265 atoms): 5 to 13 s each on one shared H100.", "r²SCAN relaxation in our DFT code, 38 runs (265 to 266 atoms): 12 to 54 s each on one H100.", "HSE06 relaxation in our DFT code, 21 runs (265 to 531 atoms): 16 to 108 s each on one H100.", "HSE06 single point with a search for lower states in our DFT code (266 atoms): 35 s on one H200.", "HSE06 single point with a search for lower states in our DFT code, 20 runs (265 atoms): 38 to 285 s each on one H100.", "r²SCAN single point with a search for lower states in our DFT code (265 atoms): 16 s on one H100.", "HISS single point with a search for lower states in our DFT code, 9 runs (265 to 266 atoms): 51 to 107 s each on one H100.", "TASK single point with a search for lower states in our DFT code, 8 runs (265 atoms): 13 to 36 s each on one H100.", "TASK single point with a search for lower states in our DFT code (266 atoms): 122 s on 16 vCPUs (AMD EPYC).", "HSE06 relaxation in our DFT code (532 atoms): 41 s on one H200."]}